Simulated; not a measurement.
{"formula": "CaHAsO4·2H2O", "space_group": "Cc", "property": "electronic permittivity and Born charges", "method": {"name": "HSE06 perturbation theory, with the ions held, on the structure from r²SCAN+rVV10", "program": "dft", "known_error": "In our tests of HSE06 on 19 crystals without moments, the electronic permittivity was typically 2% from the measured one, and at worst 35% too low, but no tested crystal was molecular or hydrogen-bonded."}, "notes": ["The indices and the reflectance, at normal incidence, hold well below the gap and above the vibrations, and the polarisability is by Clausius and Mossotti's relation. A single permittivity is a mean over directions, and the single index and the reflectance follow from the mean electronic permittivity. The principal indices are listed lowest first, and the birefringence is their spread.", "Tensors have x along a and y in the plane of a and b, and a Born tensor is that of the atom at its site's listed position, with a row for each direction of the field. An element's sites are numbered in the structure's order.", "The structure's stability wasn't tested in HSE06.", "The remaining notes are on the crystal's structure and ground state.", "The gap in r²SCAN+rVV10 is typically 20 to 30% too narrow, by our tests."], "caution": "The crystal's structure or ground state is in some doubt; see the notes after the results.", "structure": {"cell": {"a": 6.506, "b": 15.32, "c": 5.922, "beta": 121.09}, "sites": [["Ca", "4a", 0, 0.1714, 0], ["H", "4a", 0.0929, 0.4337, 0.1073], ["H", "4a", 0.2487, 0.0095, 0.3468], ["H", "4a", 0.2353, 0.085, 0.5176], ["H", "4a", 0.2625, 0.4899, 0.7695], ["H", "4a", 0.2982, 0.3344, 0.9051], ["As", "4a", 0.4806, 0.1753, 0.9844], ["O", "4a", 0.0878, 0.2792, 0.3113], ["O", "4a", 0.2363, 0.374, 0.7485], ["O", "4a", 0.2505, 0.0737, 0.3628], ["O", "4a", 0.2514, 0.4466, 0.2585], ["O", "4a", 0.2633, 0.1012, 0.8289], ["O", "4a", 0.374, 0.2494, 0.109]], "relaxed_in": "r²SCAN+rVV10", "starting_structure": "a measured one from the Crystallography Open Database"}, "values": {"electronic_permittivity": 2.53, "refractive_index": 1.59, "principal_refractive_indices": [1.58, 1.592, 1.597], "birefringence": 0.017, "reflectance_below_the_gap": 0.052, "electronic_polarisability_Å3_per_formula_unit": 10.2, "electronic_permittivity_tensor": [[2.53, 0, 0], [0, 2.55, 0], [0, 0, 2.5]], "born_charges_e": [{"site": "Ca", "mean": 2.43, "tensor": [[2.69, -0.06, -0.1], [0.03, 2.16, -0.01], [-0.02, 0.04, 2.43]]}, {"site": "H1", "mean": 0.52, "tensor": [[0.62, 0.11, 0.2], [0.05, 0.36, 0.04], [0.16, 0.07, 0.59]]}, {"site": "H2", "mean": 0.68, "tensor": [[0.35, -0.22, 0.01], [-0.15, 1.41, 0.11], [0.03, 0.03, 0.29]]}, {"site": "H3", "mean": 0.61, "tensor": [[0.48, -0.12, -0.2], [-0.19, 0.36, 0.3], [-0.29, 0.21, 0.99]]}, {"site": "H4", "mean": 0.62, "tensor": [[0.36, 0.05, -0.04], [-0.02, 1.16, -0.05], [-0.02, 0.09, 0.33]]}, {"site": "H5", "mean": 0.68, "tensor": [[0.3, -0.18, 0.16], [0, 0.79, -0.53], [-0.04, -0.62, 0.94]]}, {"site": "As", "mean": 3.11, "tensor": [[3.28, -0.09, 0.02], [0.08, 2.95, 0.2], [0.13, 0.04, 3.11]]}, {"site": "O1", "mean": -1.58, "tensor": [[-1.85, 0.22, 0.26], [0.26, -1.36, -0.32], [0.3, -0.37, -1.52]]}, {"site": "O2", "mean": -1.46, "tensor": [[-1.1, -0.04, -0.38], [-0.13, -1.49, 0.08], [-0.3, 0.02, -1.78]]}, {"site": "O3", "mean": -1.24, "tensor": [[-1.01, 0.26, -0.06], [0.25, -1.39, -0.08], [-0.03, 0.01, -1.32]]}, {"site": "O4", "mean": -1.1, "tensor": [[-0.99, -0.01, -0.11], [0, -1.35, 0.04], [-0.07, 0.1, -0.95]]}, {"site": "O5", "mean": -1.58, "tensor": [[-1.45, -0.21, 0.06], [-0.25, -1.87, -0.38], [0.01, -0.31, -1.44]]}, {"site": "O6", "mean": -1.69, "tensor": [[-1.68, 0.37, 0.18], [0.29, -1.72, -0.25], [0.17, -0.08, -1.66]]}]}, "measured": ["Measured: refractive index 1.589 (pharmacolite, monoclinic, at 589 nm)."], "ground_state": {"method": "r²SCAN+rVV10", "program": "dft", "energy_above_hull_meV_per_atom": 1, "magnetic_order": "none"}, "notes_on_the_results": {"notes": ["Light that passes straight through the layers has indices of 1.580 and 1.592, which differ by 0.011.", "The remaining notes are on the crystal's structure and ground state.", "Learned potentials relaxed some other structures of this formula and put them higher, and DFT didn't calculate them, so one may still be lower."]}, "run_times": {"this_property": ["HSE06 single point (26 atoms, 12 k-points): 15 s on 16 vCPUs (AMD EPYC).", "HSE06 DFPT permittivity and Born charges with their ground state (26 atoms, 12 k-points, further k-points of its own for the field's response): 57 s on 16 vCPUs (AMD EPYC).", "Together these used 19 vCPU-minutes."]}}